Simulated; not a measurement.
{"formula": "BiInSe3", "space_group": "R3m", "property": "point defect", "of": {"defect": "Sn on Bi's site"}, "method": {"name": "HSE06 supercell at one k-point, with the atoms held where r²SCAN+rVV10 left them after a search in PBEsol, and corrected for its size", "program": "VASP 6.6.1, with our DFT code for the band gap and the permittivities, our DFT code for the step to the valence-band top, and pydefect 0.10.1 for the correction", "known_error": "Twenty donors' levels were 0.13 eV from measured ones on average, but the eight deeper than 0.1 eV were 0.3 off and the worst 1.2. Any check of this hybrid's levels against measurement, here or in the notes, used r²SCAN's step from the supercell's highest filled level to the valence-band top. None was repeated with the hybrid's own step, which is used here. That step is calculated in our DFT code, and is taken to be the same in VASP."}, "notes": ["Charges from +1 to −1 were calculated, in a supercell of 50 atoms whose images lie 10.7 Å apart. There, at one mean-value k-point, away from Γ, VASP relaxed seven defect structures with PBEsol, and then, with r²SCAN+rVV10, the best at each charge that the defect held. A relaxation stops, often at its first step in the second functional, once it is predicted to gain under 4 meV more in the first or 8 meV in the second, and that gain is counted. One that runs out of steps may have up to 50 meV left. The size correction (after Kumagai and Oba) uses a static permittivity of 13 to 53 by axis.", "Only the nearest neighbours are listed, so longer bonds may be left out.", "The remaining notes are on the crystal's structure and ground state.", "The ground state's two gaps alone don't show whether spin–orbit coupling has inverted the bands.", "Without spin–orbit coupling, the gap in r²SCAN+rVV10 of a compound of Pb, Bi or Po can be far wider than the real one, as it is in PbTe and Bi₂Te₃.", "With spin–orbit coupling a gap in r²SCAN+rVV10 is usually too narrow, unless the bands are inverted, so it needn't be nearer the real one than the gap without."], "caution": "Some of these results are doubtful; see the notes after them.", "values": {"host_band_gap_eV": 1.22, "stable_charges": [1, -1], "transition_levels": [{"charges": "+1/-1", "above_valence_band_eV": 0.58, "below_conduction_band_eV": 0.64}]}, "structure": {"cell": {"a": 4.046, "c": 28.743}, "sites": [["Bi", "3a", 0, 0, 0], ["In", "3a", 0, 0, 0.2021], ["Se", "3a", 0, 0, 0.3886], ["Se", "3a", 0, 0, 0.5968], ["Se", "3a", 0, 0, 0.8232]], "relaxed_in": "r²SCAN+rVV10", "starting_structure": "a calculated one from the Materials Project"}, "ground_state": {"method": "r²SCAN+rVV10", "program": "our DFT code", "energy_above_hull_meV_per_atom": 4, "magnetic_order": "none"}, "notes_on_the_results": {"notes": ["VASP then ran HSE06 on three of the defect's structures and on the perfect cell, with the atoms held. Those are the states that were stable in r²SCAN or might become so, and the hybrid hasn't tested any other charge. The valence-band top is the perfect cell's highest level, moved by HSE06's own step from its k-point to the true top, and the gap of 1.2 eV is HSE06's by our DFT code. These values leave out spin–orbit coupling, which narrows the ground state's gap by 0.51 eV. The step from the perfect cell's highest filled level to the valence-band top is 0.18 eV, by two HSE06 runs in our DFT code on r²SCAN+rVV10's structures: the perfect supercell at its one k-point, and the crystal's own cell on a k-mesh. Having only one k-point shifts that level, usually downwards through the exact exchange, and counting the step from it cancels that error.", "As the Fermi level rises through the gap, the defect's charge goes from +1 to −1. (+1/−1) lies 0.58 eV above the valence-band top and 0.64 eV below the conduction-band bottom. It takes more than one electron at once (negative U), and there the charge 0 lies 0.11 eV higher.", "Counting from the valence-band top, the study from r²SCAN+rVV10's energies, in the same gap, has (+1/−1) at 0.55 eV. Not all of that study's levels are settled.", "At a charge of −1, it has 6 Se at 2.79 to 3.08 Å, where Bi had 6 Se at 2.82 to 3.08 Å. At a charge of +1, it has 6 Se at 2.70 to 2.82 Å, where Bi had 6 Se at 2.82 to 3.08 Å."]}, "run_times": {"this_property": ["Our DFT code, r²SCAN single point, 2 runs (5 atoms): 8 s (100 k-points) and 16 s (392 k-points) on 4 vCPUs (AMD EPYC).", "Our DFT code, r²SCAN single point with band energies, 3 runs (5 atoms): from 7 s (144 k-points, bands at 4 k-points) to 13 s (100 k-points, bands at 33 k-points) on 4 vCPUs (AMD EPYC), summing to 32 s.", "Our DFT code, HSE06 single point with band energies (5 atoms, 121 k-points, bands at 7 k-points): 2.3 min on 16 vCPUs (AMD EPYC).", "Our DFT code, r²SCAN DFPT Γ-point phonons, permittivity and Born charges with their ground state (5 atoms, 200 k-points, further k-points of its own for the field's response): 36 s on 16 vCPUs (AMD EPYC).", "pydefect, finite-size charge corrections, 8 runs: 2 to 4 s each on 4 vCPUs (AMD EPYC), summing to 19 s.", "Our DFT code, HSE06 single point of the perfect supercell for the step to the valence-band top (50 atoms, 1 k-point): 28 s on 16 vCPUs (Intel Xeon).", "Our DFT code, HSE06 single point with band edges for the step to the valence-band top (5 atoms, 147 k-points): 22 s on 16 vCPUs (Intel Xeon).", "Its runs, timed or not, include those on the perfect crystal, and the semilocal search for the defect's structures."]}}